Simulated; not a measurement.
{"formula": "Ba2(BO3)Br", "space_group": "P-3m1", "property": "point defect", "of": {"defect": "N on O's site"}, "method": {"name": "r²SCAN supercell at one k-point, searched from several starting structures in PBEsol, relaxed in VASP, given its energies by single points in our DFT code, corrected for its size, and set against HSE06's band edges", "program": "VASP 6.6.1 for the supercells' structures, with our DFT code for their energies, our DFT code for the band edges and the permittivity, and pydefect 0.10.1 for the correction", "known_error": "Twenty-four acceptors' levels were 0.26 eV from measured ones on average, and mostly too deep; formation energies were 0.5 eV off for Schottky and Frenkel pairs, nearly all in halides, and a like calculation of neutral oxygen vacancies was 0.8 eV off. All those tests but the oxygen vacancies' had VASP's energies for the supercells, and not our DFT code's. The cells weren't relaxed again in our DFT code, which would usually change the energies only slightly. A capture's relaxation and emission peak are more sensitive to that."}, "notes": ["Charges from +1 to −1 were calculated, in a supercell of 56 atoms whose images lie 11.1 Å apart. There, at one mean-value k-point, away from Γ, VASP relaxed eleven defect structures with PBEsol, and then, with r²SCAN, the best at each charge that the defect held. A relaxation stops, often at its first step in the second functional, once it is predicted to gain under 4 meV more in the first or 8 meV in the second, and that gain is counted. One that runs out of steps may have up to 50 meV left. The size correction (after Kumagai and Oba) uses a static permittivity of 7.5 to 9.5 by axis.", "Each charge's spin was chosen at a k-point that splits degenerate levels, and in PBEsol unless another came close there, so a higher one may be the true one. Only the nearest neighbours are listed, so longer bonds may be left out. HSE06 often makes so wide a gap too narrow, by a few tenths of an eV or, in the widest, by over 2 eV, so levels may lie further from one edge or both than is given, and one just inside the true gap may be missed. The edges' error also passes into the formation energies of charged states, and of those with a shallow or localised carrier.", "The remaining notes are on the crystal's structure and ground state.", "The gap in r²SCAN is typically 20 to 30% too narrow, by our tests."], "structure": {"cell": {"a": 5.527, "c": 11.089}, "sites": [["Ba", "2d", "1/3", "2/3", 0.0733], ["Ba", "2d", "1/3", "2/3", 0.7019], ["B", "2c", 0, 0, 0.1322], ["O", "6i", 0.1449, 0.8551, 0.8681], ["Br", "2d", "1/3", "2/3", 0.3874]], "relaxed_in": "r²SCAN", "starting_structure": "a calculated one from the Open Quantum Materials Database"}, "values": {"host_band_gap_eV": 4.89, "stable_charges": [1, 0, -1], "transition_levels": [{"charges": "+1/0", "above_valence_band_eV": null, "below_conduction_band_eV": null}, {"charges": "0/-1", "above_valence_band_eV": 2.65, "below_conduction_band_eV": 2.24}], "formation_energy_with_fermi_level_at_valence_band_top_eV": {"+1": null, "0": 1.84, "-1": 4.49}, "formation_energy_with_fermi_level_in_mid_gap_eV": 1.84, "growth_for_these_energies": {"favours_the_defect": "most", "chemical_potentials_from_elements_at_0_K_eV": {"N": -1.03, "O": -4.32}, "in_equilibrium_with": ["N₂ gas at 1000 K and 1 bar", "solid Ba₂OBr₂ from the Materials Project", "solid BaBON (structure by analogy)"]}, "unpaired_electrons": {"+1": null, "0": 1, "-1": 0}, "capture_of_a_carrier": {"charge_before": -1, "captures": "hole", "zero_phonon_line_eV": 2.65, "relaxation_energy_eV": 1.06, "mean_phonon_energy_meV": 70, "huang_rhys_factor": null, "classical_barrier_to_nonradiative_capture_eV": null, "emission_peak_if_radiative_eV": 1.59, "emission_width_at_300_K_eV": 0.69}}, "ground_state": {"method": "r²SCAN", "program": "our DFT code", "energy_above_hull_meV_per_atom": 0, "magnetic_order": "none"}, "notes_on_the_results": {"notes": ["Aligned by the mean electrostatic potential, HSE06's valence-band top lies 0.78 eV below r²SCAN's, and its conduction-band bottom 0.21 eV above r²SCAN's, whose gap is 3.89 eV with the supercell's settings. Unless it is said below, a deep level stays put while those edges move, so its depth changes by that edge's shift.", "The formation energies and levels are from single points in our DFT code with r²SCAN, at the same k-point, on the structures that VASP relaxed: the perfect cell's and the defect's at charges of +1, 0 and −1. The elements' energies are our DFT code's too, as the chemical potentials are. The structures, the spins, the orbitals that decide which states count and the relaxation that follows a capture are VASP's. So are r²SCAN's own gap and band edges above, and the energy by which the perfect crystal traps a carrier, which therefore compares only roughly with the energies here.", "At a charge of −1, it has 1 B at 1.41 Å, where O had 1 B at 1.39 Å. At a charge of 0, with one unpaired electron and 75% of the atoms' spin on one N, it has 1 B at 1.43 Å, where O had 1 B at 1.39 Å. At a charge of +1, with two unpaired electrons and 72% of the atoms' spin on one N, it has 1 B at 1.49 Å, where O had 1 B at 1.39 Å.", "At a charge of −1 the defect can capture a hole from the valence-band top, which frees 2.65 eV. The atoms then move, by 3.5 amu^½ Å in mass-weighted distance, and give 1.06 eV to phonons, so the emission peaks at 1.59 eV. Of that relaxation, 0.39 eV is the correction for the cell's size, mostly for the ions' polarisation beyond it. The motion and its forces are only those within the cell. By the forces that set off that motion, the phonons' mean energy is 70 meV. That makes the band 0.64 eV wide at half its height in the cold, and 0.69 eV at 300 K. The classical barrier to capture and the Huang–Rhys factor are too sensitive to the small forces that were left on the initial structure to be given. Any error in HSE06's gap passes into these energies. Stiff modes rule the phonons' mean energy, so a Huang–Rhys factor made from it would be a lower bound. The hole is taken from its band's edge, though by this method it first traps itself in this crystal, by 0.50 eV, which would lower the zero-phonon line by as much. In our tests in GaN, this method's emission peaks were 0.15 to 0.9 eV too low.", "Br₂, N₂ and O₂ are taken as no richer than at 1000 K and 1 bar, and all else is at 0 K. With the Fermi level less than 0.39 eV below the conduction-band bottom its energy is below zero, so it would form until it had pushed the Fermi level back.", "With two or more holes, this defect may have a lower structure than the search found, since the atoms around it can then bond or move in more ways than were tried. So the values that this is likeliest to change aren't given, and the others are for the structures that were found."]}, "run_times": {"this_property": ["Our DFT code, r²SCAN single point (14 atoms, 36 k-points): 6 s on 4 vCPUs (Intel Xeon).", "Our DFT code, HSE06 single point with band energies (14 atoms, 36 k-points, bands at 1 k-point): 27 s on 16 vCPUs (Intel Xeon).", "Our DFT code, r²SCAN single point with band energies (14 atoms, 81 k-points, bands at 4 k-points): 6 s on 4 vCPUs (Intel Xeon).", "Our DFT code, r²SCAN DFPT Γ-point phonons, permittivity and Born charges with their ground state (14 atoms, 36 k-points, further k-points of its own for the field's response): 22 s on 16 vCPUs (AMD EPYC).", "pydefect, finite-size charge corrections, 11 runs: 2 to 3 s each on 4 vCPUs, summing to 27 s.", "Our DFT code, r²SCAN single point, 4 runs (56 atoms, 1 k-point): from 18 s to 2.1 min (spin-polarised, charged cell) on 4 vCPUs (Intel Xeon), summing to 5.5 min.", "Its runs, timed or not, include those on the perfect crystal, and any on an element, but not those behind its hull of competing phases."]}}